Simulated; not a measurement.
{"formula": "MnFeTi2O6", "space_group": "P1", "property": "effective masses", "method": {"name": "r²SCAN+U without spin–orbit coupling or phonons, as the bare bands' conductivity masses, averaged over each edge's carriers at 300 K", "program": "The DFT code and BoltzTraP2 26.3.1"}, "notes": ["A carrier's mass is the harmonic mean over directions.", "The distance to the next band is the least at one k-point, among the states within 0.1 eV of the edge.", "The moments are held in their order, which a real crystal may have lost at 300 K. Another order, even of nearly the same energy, can halve or double a heavy mass.", "Values are capped at 50 mₑ. A heavier mass is only rough, and the interpolation's noise can make it far too light.", "These masses can depend strongly on the U, and with the same U two codes differed by a quarter in one of our tests. Real carriers in such a crystal may hop as small polarons, which are left out.", "The remaining notes are on the crystal's structure and ground state.", "In our tests on oxides, the gap in r²SCAN with a U missed measured ones by 0.5 eV on average, and was about as often too wide as too narrow.", "r²SCAN+U can choose the wrong magnetic order, or give one to a crystal that really has none."], "caution": "Some of these results are doubtful; see the notes after them.", "structure": {"cell": {"a": 5.11, "b": 5.113, "c": 5.552, "alpha": 91.16, "beta": 116.32, "gamma": 119.55}, "sites": [["Mn", "1a", 0, 0, 0], ["Fe", "1a", 0.4273, 0.7106, 0.1435], ["Ti", "1a", 0.0097, 0.5025, 0.5165], ["Ti", "1a", 0.4249, 0.2094, 0.6349], ["O", "1a", 0.214, 0.791, 0.3441], ["O", "1a", 0.2372, 0.9198, 0.8095], ["O", "1a", 0.4953, 0.5729, 0.8197], ["O", "1a", 0.5533, 0.4065, 0.3481], ["O", "1a", 0.8862, 0.3108, 0.8079], ["O", "1a", 0.9439, 0.1364, 0.3465]], "relaxed_in": "r²SCAN+U (U = 1.7 eV on Mn, 2.5 eV on Fe and 1.4 eV on Ti)", "starting_structure": "a calculated one from the Materials Project"}, "values": {"electron_mass_mₑ": 5.7, "electron_masses_by_direction_mₑ": {"at 26° from the normal to the ac plane": 3.8, "at 44° from b": 6.4, "at 25° from c": 9.2}, "electron_density_of_states_mass_mₑ": 8.8, "effective_density_of_conduction_states_at_300_K_per_cm3": 6.5e+20, "distance_to_the_next_conduction_band_of_its_spin_eV": 0.01, "hole_mass_mₑ": 40, "hole_masses_by_direction_mₑ": {"at 9° from the normal to the bc plane": 17, "at 20° from b": "over 50", "at 23° from c": "over 50"}, "hole_density_of_states_mass_mₑ": 24, "effective_density_of_valence_states_at_300_K_per_cm3": 2.9e+21, "distance_to_the_next_valence_band_of_its_spin_eV": 0.39}, "ground_state": {"method": "r²SCAN+U", "program": "dft", "energy_above_hull_meV_per_atom": 0, "magnetic_order": "antiferromagnetic"}, "notes_on_the_results": {"notes": ["Holes: 17.0 mₑ at 9° from the normal to the bc plane, 79 at 20° from b and 330 at 23° from c, with a harmonic mean of 40.4. Their density-of-states mass, with all bands and valleys, is 23.7 mₑ. At the edge's own wavevector, the next band of its spin lies 0.62 eV lower. Among the states within 0.1 eV of the edge, that vertical distance falls to about 0.39 eV.", "The magnetic cell is twice as large as the crystal's primitive cell. That folds the bands, so the next band can be the same one, brought from another wavevector."], "on_the_method": {"known_error": "We have no test on magnets or on bands as narrow as its electrons' and holes', whose masses depend strongly on the functional and the U, and whose real carriers often hop as small polarons."}}, "run_times": {"this_property": ["r²SCAN+U single point with band energies, 5 runs (20 atoms, 192 k-points, spin-polarised): from 99 s (bands at 2 k-points) to 4.5 min (bands at 320 k-points) on 16 vCPUs, summing to 17 min.", "BoltzTraP2, band interpolation and Boltzmann transport (20 atoms, 16 bands, 380 irreducible k-points): 7 s on 4 vCPUs (AMD EPYC).", "Together these used 4.5 vCPU-hours."]}}